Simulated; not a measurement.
{"formula": "Na2Cr(CO3)(PO4)", "space_group": "P2_1/m", "property": "altermagnetism and spin splitting", "method": {"name": "r²SCAN+U (U = 1 eV on Cr)", "program": "dft", "known_error": "Its classing of a given order agreed with a second analysis for all 137 antiferromagnets in our tests, so it is as sure as the calculated order and structure."}, "notes": ["These values belong to the calculated collinear order, which may well not be the real one, and another order would have others.", "In the calculated order, spins are opposed in half of the Cr–Cr pairs at 4.75 Å and in half at 5.08 Å. The real crystal's pattern can be another.", "The remaining notes are on the crystal's structure and ground state.", "In our tests on oxides, the gap in r²SCAN with a U missed measured ones by 0.5 eV on average, and was about as often too wide as too narrow.", "r²SCAN+U can choose the wrong magnetic order, or give one to a crystal that really has none."], "values": {"is_altermagnet": false, "largest_spin_moment_within_a_sphere_μB": 2.47}, "structure": {"cell": {"a": 5.14, "b": 6.442, "c": 8.869, "beta": 91.45}, "sites": [["Na", "4f", 0.2376, 0.01, 0.2663], ["Cr", "2e", 0.2128, 0.25, 0.8501], ["C", "2e", 0.2809, 0.25, 0.5818], ["P", "2e", 0.7146, 0.25, 0.0757], ["O", "2e", 0.0525, 0.25, 0.6428], ["O", "2e", 0.3176, 0.25, 0.4445], ["O", "2e", 0.4146, 0.25, 0.0481], ["O", "2e", 0.4695, 0.25, 0.6846], ["O", "2e", 0.8488, 0.25, 0.9224], ["O", "4f", 0.2036, 0.558, 0.8325]], "relaxed_in": "r²SCAN+U (U = 1 eV on Cr)", "starting_structure": "a calculated one from the Materials Project"}, "ground_state": {"method": "r²SCAN+U", "program": "dft", "energy_above_hull_meV_per_atom": 4, "magnetic_order": "antiferromagnetic"}, "notes_on_the_results": {"notes": ["It isn't an altermagnet, since a translation takes one spin's atoms to the other's, which makes the two spins' bands the same at every k-point. None of the orders that were searched is one."]}}